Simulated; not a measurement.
{"material": "amorphous Dy₀.₆Ga₀.₄O₁.₅ on Si", "family": "amorphous insulators on silicon, germanium and other cubic channels", "design": {"channel": "Si", "host": "Dy", "guest": "Ga", "share": 0.4, "nitrogen": 0}, "what": "one cell of amorphous Dy₀.₆Ga₀.₄O₁.₅", "formula": "Dy25Ga17O63", "method": "Quenched from the melt with the learned potential PET-MAD, which also gave the vibrations, and relaxed with its cell in r²SCAN (our DFT code). The gap with vibrations is from one snapshot, so its difference from the gap at rest is noisy. A gap is at Γ. It passes over one filled level for every 20 anions, and up to as many empty ones that are spread over fewer than ten atoms. The optical permittivity is from r²SCAN in VASP.", "check_against_measurements": {"summary": "This method failed its check, against internal photoemission from one group on 12 channels and photoemission from seven groups on silicon. Between channels, a change in the insulator's conduction edge over the channel's valence edge was 0.68 eV off (root mean square), where 0.5 was allowed and predicting no change gives 0.70. A change of insulator was 0.69 eV off for electrons, against 0.64, and 0.87 for holes, against 0.92. Without silica, both were about twice as far off as predicting no change. Against internal photoemission, the conduction edges of insulators other than silica lay 0.5 eV too low on silicon, on average, and 0.5 eV too high on germanium. Barriers for holes were 0.7 eV too high on average, and Al₂O₃'s and HfO₂'s on silicon 0.9 to 2.3 eV too high. Nine of the alloy channels weren't compared, SiGe among them. The channel's gap, which the barrier for electrons subtracts, is unchecked, as are the density, the permittivity and the bonds.", "properties": {}}, "known_limit": "Where our DFT code holds a lanthanide's 4f shell in the core, it uses pslibrary's PAW files with an added f projector. That projector was set by agreement with VASP, so a repeat in VASP isn't wholly independent.", "caveats": ["The learned potential treated Dy as Y. DFT has Dy with its 4f shell in the core, so the edges leave out any 4f levels.", "By our own rule, a cell is partly crystallised if its cations' strongest Bragg peak is over half a perfect crystal's. Glassy ones have 0.15 to 0.4 of it, and some lie between.", "The hybrid's gaps of these glasses can miss those of real films by about 2 eV either way. Silica's is 9.9 eV against a measured 8.9 (Afanas'ev and Stesmans, 2000)."], "quench_ps": 13.8, "partly_crystallised": false, "density_g_cm3": 7.131, "optical_permittivity_zz": 3.63, "gap_ev": {"r2scan": 3.47, "hse06": 4.506, "dielectric_dependent_pbe0": 5.474, "dielectric_dependent_pbe0_with_vibrations": 5.157}, "cations": {"Dy": {"anions_around": 6.32, "median_bond_angstrom": 2.289}, "Ga": {"anions_around": 4.294, "median_bond_angstrom": 1.868}}, "largest_force_left_ev_angstrom": 0.033, "structure_from_learned_potential": {"lattice_angstrom": [[11.358, 0.0, 0.0], [0.0, 11.358, 0.0], [0.0, 0.0, 11.358]], "sites_fractional": [["Dy", 0.1067, 0.4852, 0.7307], ["O", 0.036, 0.3517, 0.2253], ["Dy", 0.9844, 0.731, 0.6002], ["Ga", 0.3517, 0.3374, 0.5261], ["Dy", 0.3363, 0.6887, 0.5734], ["Ga", 0.3285, 0.1945, 0.2945], ["O", 0.7048, 0.6768, 0.9094], ["Dy", 0.0481, 0.4431, 0.395], ["Ga", 0.3612, 0.5011, 0.903], ["O", 0.6419, 0.0133, 0.6129], ["Ga", 0.8257, 0.7469, 0.1685], ["O", 0.6584, 0.4545, 0.4728], ["O", 0.6824, 0.2341, 0.7941], ["O", 0.0997, 0.8421, 0.4944], ["O", 0.8528, 0.4036, 0.3601], ["O", 0.6926, 0.0292, 0.0668], ["O", 0.2548, 0.2271, 0.5961], ["Dy", 0.3305, 0.2283, 0.018], ["O", 0.14, 0.9192, 0.0384], ["O", 0.5868, 0.9569, 0.3727], ["Ga", 0.7863, 0.0679, 0.5599], ["Dy", 0.5552, 0.4755, 0.626], ["O", 0.5243, 0.67, 0.6696], ["Dy", 0.7304, 0.885, 0.9543], ["Dy", 0.6112, 0.5926, 0.0879], ["O", 0.0546, 0.8776, 0.8044], ["Ga", 0.5678, 0.6998, 0.8237], ["O", 0.5405, 0.2646, 0.9894], ["O", 0.7929, 0.7249, 0.5535], ["O", 0.0606, 0.3717, 0.57], ["O", 0.1997, 0.3274, 0.8053], ["O", 0.8491, 0.0332, 0.8741], ["Ga", 0.5309, 0.2811, 0.8267], ["O", 0.443, 0.662, 0.1711], ["Dy", 0.8263, 0.5272, 0.8714], ["O", 0.3129, 0.3365, 0.3674], ["Ga", 0.5637, 0.3111, 0.1481], ["Dy", 0.3328, 0.7487, 0.0346], ["Dy", 0.3898, 0.5296, 0.3138], ["O", 0.4924, 0.2839, 0.5864], ["O", 0.7921, 0.5961, 0.2089], ["O", 0.4147, 0.8836, 0.5812], ["Dy", 0.1356, 0.7218, 0.3192], ["Dy", 0.4935, 0.8143, 0.2814], ["O", 0.9272, 0.3658, 0.7931], ["Dy", 0.5235, 0.1084, 0.4931], ["O", 0.5945, 0.6987, 0.4025], ["O", 0.6713, 0.79, 0.1374], ["Dy", 0.7708, 0.5954, 0.4091], ["O", 0.2519, 0.0192, 0.7028], ["O", 0.9733, 0.6279, 0.7773], ["O", 0.5465, 0.4541, 0.2136], ["O", 0.3783, 0.9034, 0.1432], ["Ga", 0.7357, 0.3192, 0.4343], ["Dy", 0.4398, 0.9636, 0.7575], ["O", 0.9768, 0.5349, 0.0166], ["O", 0.4555, 0.4225, 0.7956], ["O", 0.1647, 0.9177, 0.2959], ["Ga", 0.266, 0.1821, 0.7554], ["Ga", 0.2382, 0.9744, 0.1674], ["Ga", 0.0857, 0.2145, 0.5824], ["O", 0.4203, 0.159, 0.8155], ["O", 0.633, 0.2088, 0.3819], ["O", 0.5838, 0.8622, 0.8265], ["Dy", 0.0548, 0.7047, 0.9385], ["Dy", 0.851, 0.4056, 0.1546], ["O", 0.329, 0.7189, 0.3858], ["O", 0.9449, 0.8239, 0.251], ["O", 0.381, 0.5023, 0.5225], ["O", 0.3581, 0.0808, 0.4014], ["O", 0.2155, 0.5785, 0.8877], ["Dy", 0.2401, 0.9783, 0.5093], ["O", 0.9832, 0.6216, 0.4237], ["Dy", 0.9883, 0.9746, 0.3864], ["Dy", 0.0403, 0.2384, 0.8879], ["O", 0.3211, 0.8597, 0.8704], ["Dy", 0.7432, 0.1875, 0.9789], ["O", 0.1634, 0.6274, 0.6174], ["Dy", 0.6965, 0.073, 0.257], ["O", 0.9772, 0.0635, 0.1926], ["O", 0.4439, 0.2048, 0.1829], ["O", 0.1639, 0.6877, 0.1077], ["Ga", 0.9981, 0.9204, 0.1189], ["O", 0.0932, 0.1092, 0.4641], ["O", 0.904, 0.8123, 0.0295], ["Ga", 0.1896, 0.9547, 0.8573], ["O", 0.3379, 0.425, 0.0433], ["O", 0.0298, 0.1404, 0.7173], ["O", 0.9187, 0.2456, 0.0396], ["O", 0.1462, 0.2922, 0.0392], ["Ga", 0.7938, 0.3202, 0.7087], ["O", 0.202, 0.11, 0.9049], ["O", 0.2208, 0.1377, 0.1808], ["Dy", 0.627, 0.8184, 0.5481], ["O", 0.818, 0.0519, 0.4017], ["O", 0.1916, 0.5332, 0.2883], ["Dy", 0.151, 0.4802, 0.1004], ["O", 0.4652, 0.6317, 0.9325], ["O", 0.724, 0.4655, 0.7164], ["O", 0.8037, 0.2357, 0.5693], ["Ga", 0.0514, 0.2078, 0.1491], ["O", 0.7156, 0.2534, 0.1682], ["O", 0.8968, 0.9573, 0.6091], ["Ga", 0.9521, 0.9983, 0.7547], ["O", 0.725, 0.4451, 0.0133]]}, "structure_after_r2scan": {"lattice_angstrom": [[11.124, -0.256, 0.138], [-0.256, 11.18, 0.033], [0.138, 0.033, 11.721]], "sites_fractional": [["Dy", 0.111, 0.5036, 0.7272], ["O", 0.0394, 0.3576, 0.2141], ["Dy", 0.9974, 0.7636, 0.6302], ["Ga", 0.3431, 0.3327, 0.5212], ["Dy", 0.3516, 0.7015, 0.564], ["Ga", 0.309, 0.1874, 0.2967], ["O", 0.7085, 0.6752, 0.8942], ["Dy", 0.0676, 0.4329, 0.383], ["Ga", 0.3512, 0.4825, 0.884], ["O", 0.6226, 0.0164, 0.6164], ["Ga", 0.7909, 0.7477, 0.1728], ["O", 0.6806, 0.458, 0.4824], ["O", 0.6977, 0.227, 0.8068], ["O", 0.1059, 0.8586, 0.4909], ["O", 0.8674, 0.4, 0.3577], ["O", 0.6895, 0.0151, 0.0835], ["O", 0.2446, 0.2222, 0.6044], ["Dy", 0.3358, 0.2223, 0.0243], ["O", 0.1123, 0.933, 0.027], ["O", 0.5851, 0.9557, 0.3578], ["Ga", 0.7816, 0.07, 0.5865], ["Dy", 0.5573, 0.4726, 0.6224], ["O", 0.5303, 0.6718, 0.6629], ["Dy", 0.7231, 0.8764, 0.9611], ["Dy", 0.5893, 0.5709, 0.07], ["O", 0.0529, 0.8826, 0.8006], ["Ga", 0.5701, 0.6993, 0.813], ["O", 0.5461, 0.2519, 0.0001], ["O", 0.8359, 0.7389, 0.5249], ["O", 0.0692, 0.3854, 0.5689], ["O", 0.2234, 0.3522, 0.8062], ["O", 0.8495, 0.0303, 0.8985], ["Ga", 0.5486, 0.2837, 0.8436], ["O", 0.4311, 0.6454, 0.1643], ["Dy", 0.8275, 0.5259, 0.8727], ["O", 0.2867, 0.3296, 0.3724], ["Ga", 0.5693, 0.2965, 0.1577], ["Dy", 0.3419, 0.7398, 0.0202], ["Dy", 0.3992, 0.5213, 0.315], ["O", 0.4888, 0.2792, 0.5614], ["O", 0.7888, 0.5917, 0.2069], ["O", 0.3996, 0.8988, 0.579], ["Dy", 0.1629, 0.7129, 0.303], ["Dy", 0.4993, 0.8065, 0.2646], ["O", 0.9407, 0.3781, 0.7888], ["Dy", 0.521, 0.0985, 0.4767], ["O", 0.6228, 0.7061, 0.3818], ["O", 0.6401, 0.7667, 0.1158], ["Dy", 0.7997, 0.5949, 0.3976], ["O", 0.2594, 0.0258, 0.7194], ["O", 0.979, 0.6374, 0.7841], ["O", 0.5489, 0.4434, 0.2147], ["O", 0.3543, 0.8867, 0.1538], ["Ga", 0.7499, 0.3196, 0.4427], ["Dy", 0.4526, 0.9695, 0.7495], ["O", 0.979, 0.5307, 0.0153], ["O", 0.4735, 0.4161, 0.7939], ["O", 0.0951, 0.8902, 0.2463], ["Ga", 0.2776, 0.1944, 0.7608], ["Ga", 0.2157, 0.9614, 0.151], ["Ga", 0.07, 0.2244, 0.589], ["O", 0.4299, 0.1636, 0.8181], ["O", 0.6627, 0.1958, 0.3874], ["O", 0.5731, 0.8623, 0.8433], ["Dy", 0.0512, 0.7117, 0.951], ["Dy", 0.8542, 0.4127, 0.151], ["O", 0.3477, 0.7131, 0.3794], ["O", 0.8491, 0.8732, 0.2566], ["O", 0.3799, 0.4999, 0.5219], ["O", 0.3415, 0.0775, 0.4026], ["O", 0.2161, 0.5817, 0.8923], ["Dy", 0.2304, 0.0033, 0.54], ["O", 0.0091, 0.6141, 0.3789], ["Dy", 0.9806, 0.9614, 0.3923], ["Dy", 0.0492, 0.2559, 0.8901], ["O", 0.3197, 0.8721, 0.8828], ["Dy", 0.7446, 0.1773, 0.9907], ["O", 0.1703, 0.6559, 0.6233], ["Dy", 0.7331, 0.0611, 0.2622], ["O", 0.9513, 0.0782, 0.2038], ["O", 0.4317, 0.204, 0.1913], ["O", 0.1677, 0.6908, 0.1017], ["Ga", 0.9734, 0.9259, 0.1348], ["O", 0.0678, 0.1142, 0.4749], ["O", 0.8954, 0.8023, 0.0466], ["Ga", 0.1892, 0.9632, 0.8646], ["O", 0.3522, 0.4204, 0.0298], ["O", 0.023, 0.1506, 0.7273], ["O", 0.922, 0.2512, 0.034], ["O", 0.1547, 0.2912, 0.0411], ["Ga", 0.8032, 0.3216, 0.7142], ["O", 0.2004, 0.125, 0.9022], ["O", 0.2057, 0.125, 0.1832], ["Dy", 0.6752, 0.8407, 0.5027], ["O", 0.8007, 0.0052, 0.4431], ["O", 0.2119, 0.5267, 0.2707], ["Dy", 0.1626, 0.4826, 0.0925], ["O", 0.4644, 0.6215, 0.9187], ["O", 0.7236, 0.4599, 0.7219], ["O", 0.8172, 0.2364, 0.5787], ["Ga", 0.045, 0.21, 0.1451], ["O", 0.7227, 0.2458, 0.1722], ["O", 0.8736, 0.9513, 0.6494], ["Ga", 0.947, 0.0058, 0.7766], ["O", 0.724, 0.4371, 0.0117]]}, "run_times": ["r²SCAN and HSE06 on the channel's crystal in our DFT code (8 atoms): 26 s on 16 vCPUs (Intel Xeon).", "melt, quench and vibrations of the glass with PET-MAD, 6 runs (105 atoms): 1,174 to 2,427 s each on 4 vCPUs (AMD EPYC, Intel Xeon).", "r²SCAN relaxation of the glass in our DFT code, 6 runs (105 atoms): 135 to 325 s each on 16 vCPUs (AMD EPYC, Intel Xeon).", "levels of the glass in our DFT code, once with HSE06 and twice with dielectric-dependent PBE0, 6 runs (105 atoms): 336 to 485 s each on 16 vCPUs (AMD EPYC, Intel Xeon).", "melt and quench of the insulator on the channel with PET-MAD, 10 runs (224 atoms): 1,111 to 2,996 s each on 16 vCPUs (AMD EPYC).", "r²SCAN relaxation of the stack in our DFT code, 10 runs (224 atoms): 106 to 343 s each on 16 vCPUs (AMD EPYC, Intel Xeon)."]}